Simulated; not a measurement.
{"formula": "Ba2TeS", "space_group": "Pmmn", "property": "relaxed structure and formation energy", "method": {"name": "r²SCAN+rVV10", "program": "dft"}, "notes": ["A learned potential took the relaxation's first steps, and DFT finished it. No distortion of lower symmetry was looked for, except any that an order of spins or orbitals brings, so the crystal may be unstable against one.", "The values with spin–orbit coupling rest on a further run, with no atom moved. All the others leave it out.", "The hull is built from a list of measured and predicted phases of these elements, in the same method. Most of those were relaxed by a learned potential and then loosely by DFT, which in a few left the potential's cell as it was.", "A label such as Ba1 counts that element's sites, in the structure's order.", "The formation energy is relative to bcc Ba, trigonal Te and orthorhombic S₈.", "The gap in r²SCAN+rVV10 is typically 20 to 30% too narrow, by our tests.", "With spin–orbit coupling a gap in r²SCAN+rVV10 is usually too narrow, so it needn't be nearer the real one than the gap without."], "caution": "Some of these results are doubtful; see the notes after them.", "values": {"formation_energy_eV_per_atom": -2.241, "energy_above_hull_meV_per_atom": 40, "cohesive_energy_eV_per_atom": 4.75, "band_gap_eV": 1.87, "gap_is_direct": false, "least_direct_gap_eV": 1.92, "density_g_per_cm3": 4.77, "volume_Å3_per_atom": 37.79, "magnetic_order": "none", "formation_energy_with_spin_orbit_eV_per_atom": -2.239, "band_gap_with_spin_orbit_eV": 1.68, "least_direct_gap_with_spin_orbit_eV": 1.73, "dimensions_of_bonding": 3, "is_polar": false, "nearest_neighbours_Å": {"Ba–S": 3.18, "Ba–Te": 3.39}, "neighbours": {"Ba1": "4 S (2 at 3.18 and 2 at 3.38 Å) and 2 Te at 3.46 Å [BaS₄Te₂ octahedron, angles 85 to 95°]", "Ba2": "2 S at 3.24 Å and 4 Te (2 at 3.39 and 2 at 3.50 Å) [BaS₂Te₄ octahedron, angles 84 to 93°]", "Te": "6 Ba (2 at 3.39, 2 at 3.46 and 2 at 3.50 Å)", "S": "6 Ba (2 at 3.18, 2 at 3.24 and 2 at 3.38 Å)"}, "lowest_mixture_of_other_formulas": [{"formula": "BaS", "space_group": "Fm-3m", "share_of_atoms": 0.5, "formation_energy_eV_per_atom": -2.448, "structure_is_from": "the Materials Project"}, {"formula": "BaTe", "space_group": "Fm-3m", "share_of_atoms": 0.5, "formation_energy_eV_per_atom": -2.114, "structure_is_from": "the Materials Project"}], "energy_above_that_mixture_meV_per_atom": 40}, "structure": {"origin_choice": 2, "cell": {"a": 4.695, "b": 6.762, "c": 9.523}, "sites": [["Ba", "2a", 0.25, 0.25, 0.1067], ["Ba", "2a", 0.25, 0.25, 0.6462], ["Te", "2b", 0.25, 0.75, 0.6264], ["S", "2b", 0.25, 0.75, 0.1186]], "relaxed_in": "r²SCAN+rVV10", "before_relaxation": {"source": "a calculated one from the Open Quantum Materials Database", "space_group": "Pmmn", "origin_choice": 2, "cell": {"a": 4.747, "b": 6.824, "c": 9.607}, "sites": [["Ba", "2a", 0.25, 0.25, 0.11], ["Ba", "2a", 0.25, 0.25, 0.6483], ["Te", "2b", 0.25, 0.75, 0.6226], ["S", "2b", 0.25, 0.75, 0.1167]]}}, "notes_on_the_results": {"notes": ["Through its 2 Te and 4 S, Ba1 shares edges with 12 Ba, and corners with 6 Ba (Ba–S/Te–Ba 176 to 179°). Through its 4 Te and 2 S, Ba2 shares edges with 12 Ba, and corners with 6 Ba (Ba–S/Te–Ba 174 to 179°).", "Another structure of this formula, one from Alexandria in space group R-3m, lies 9 meV per atom below the crystal. That structure has a formation energy of −2.250 eV per atom and 37.6 Å³ per atom, and is listed with 4 atoms in its primitive cell. On its own mesh of k-points, that structure's gap is 1.9 eV in r²SCAN+rVV10.", "No moments survive from a start with parallel spins.", "The band gap is indirect, from Γ to the zone-boundary point k = (0.5, 0, 0). The least direct gap lies at Γ. Here k is in the reciprocal axes of the conventional cell."], "on_the_method": {"known_error": "On compounds with a large volume per atom in our tests, it missed measured formation enthalpies by 0.06 eV per atom and volumes by 1.7% on average. Its competing phases and elements may have used any of our builds. Put on one zero, their energies agreed within 0.13 meV per atom in nine of ten, but about one magnetic run in fifty ended in another state."}}, "run_times": {"relaxation_and_ground_state": ["The learned potential PET-MAD, first guess at the structure, which DFT may not use (8 atoms): 15 s on 4 vCPUs (AMD EPYC).", "r²SCAN+rVV10 single point, 2 runs (8 atoms): 7 s (24 k-points) and 13 s (36 k-points, spin-polarised) on 4 vCPUs (AMD EPYC).", "r²SCAN+rVV10 relaxation (8 atoms, 36 k-points, 5 steps): 14 s on 4 vCPUs (AMD EPYC).", "r²SCAN+rVV10 relaxation (8 atoms, 120 k-points, 3 steps): 9 s on 16 vCPUs (AMD EPYC).", "r²SCAN+rVV10 single point with band energies (8 atoms, 36 k-points, bands at 72 k-points): 7 s on 16 vCPUs (AMD EPYC).", "r²SCAN+rVV10 single point with band energies (8 atoms, 36 k-points, bands at 18 k-points): 13 s on 4 vCPUs (AMD EPYC).", "r²SCAN+rVV10+SOC single point with band energies, 2 runs (8 atoms, 24 k-points): 9 s (bands at 13 k-points) and 9 s (with a search for the band edges over many further k-points) on 16 vCPUs (AMD EPYC).", "Together these used 13 vCPU-minutes."]}}